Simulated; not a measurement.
{"formula": "Cu13Ga2", "space_group": "P-1", "property": "Bader charges", "method": {"name": "r²SCAN, with Bader's analysis of the density", "program": "our DFT code", "known_error": "In our tests on over 100 crystals, our DFT code's and VASP's mean charges of an element differed by 0.01 e in the median, and by about 0.3 e at most, in perchlorates, where our DFT code's match a calculation with all the electrons."}, "notes": ["Sites are numbered by element in the order of the structure's list, and are given only where an element's atoms differ by 0.05 e or more.", "A Bader charge is not an oxidation state: in a salt it's usually smaller, and in an alloy it also counts how the atoms share the space.", "Our own script averages the atoms' charges, and gives any maximum of the density on a bond between two like atoms of a non-metal or metalloid to those atoms.", "Electrons between the atoms, as in an electride, count as an atom's unless the density has a maximum there."], "values": {"mean_charges_e": {"Cu": -0.03, "Ga": 0.23}, "charges_of_unlike_sites_e": {"Cu1": -0.05, "Cu2": -0.04, "Cu3": -0.02, "Cu4": -0.04, "Cu5": 0.0, "Cu6": -0.06, "Cu7": -0.04}, "mean_basin_volumes_Å3": {"Cu": 11.7, "Ga": 12.7}}, "structure": {"cell": {"a": 4.426, "b": 6.281, "c": 6.784, "alpha": 108.59, "beta": 96.23, "gamma": 89.6}, "sites": [["Cu", "1a", 0, 0, 0], ["Cu", "2i", 0.1366, 0.2668, 0.801], ["Cu", "2i", 0.2013, 0.4033, 0.195], ["Cu", "2i", 0.2701, 0.5327, 0.6028], ["Cu", "2i", 0.3342, 0.6661, 0.0011], ["Cu", "2i", 0.3943, 0.7987, 0.4], ["Cu", "2i", 0.4664, 0.9338, 0.8039], ["Ga", "2i", 0.073, 0.1417, 0.3947]], "relaxed_in": "r²SCAN", "starting_structure": "a calculated one from the Alexandria database"}, "ground_state": {"method": "r²SCAN", "program": "our DFT code", "energy_above_hull_meV_per_atom": 13, "magnetic_order": "none"}, "run_times": {"this_property": ["Our DFT code, r²SCAN single point with Bader charges (15 atoms, 528 k-points): 71 s on 16 vCPUs (Intel Xeon)."]}}